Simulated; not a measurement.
{"formula": "CaYPd2Si4", "space_group": "Amm2", "property": "Bader charges", "method": {"name": "r²SCAN, with Bader's analysis of the density", "program": "our DFT code", "known_error": "In our tests on over 100 crystals, our DFT code's and VASP's mean charges of an element differed by 0.01 e in the median, and by about 0.3 e at most, in perchlorates, where our DFT code's match a calculation with all the electrons."}, "notes": ["Sites are numbered by element in the order of the structure's list, and are given only where an element's atoms differ by 0.05 e or more.", "A Bader charge is not an oxidation state: in a salt it's usually smaller, and in an alloy it also counts how the atoms share the space.", "Our own script averages the atoms' charges, and gives any maximum of the density on a bond between two like atoms of a non-metal or metalloid to those atoms.", "Electrons between the atoms, as in an electride, count as an atom's unless the density has a maximum there."], "structure": {"cell": {"a": 4.005, "b": 4.114, "c": 17.668}, "sites": [["Ca", "2a", 0, 0, 0], ["Y", "2b", 0.5, 0, 0.2041], ["Pd", "2a", 0, 0, 0.7739], ["Pd", "2b", 0.5, 0, 0.4284], ["Si", "2a", 0, 0, 0.3503], ["Si", "2a", 0, 0, 0.6395], ["Si", "2b", 0.5, 0, 0.5666], ["Si", "2b", 0.5, 0, 0.8522]], "relaxed_in": "r²SCAN", "starting_structure": "a calculated one from the Open Quantum Materials Database"}, "values": {"mean_charges_e": {"Ca": 1.4, "Y": 1.74, "Pd": -1.32, "Si": -0.12}, "charges_of_unlike_sites_e": {"Pd1": -1.41, "Pd2": -1.23, "Si1": 0.4, "Si2": -0.64, "Si3": -0.67, "Si4": 0.41}, "mean_basin_volumes_Å3": {"Ca": 13.2, "Y": 15.5, "Pd": 21.5, "Si": 18.5}}, "ground_state": {"method": "r²SCAN", "program": "our DFT code", "energy_above_hull_meV_per_atom": 51, "magnetic_order": "none"}, "run_times": {"this_property": ["Our DFT code, r²SCAN single point with Bader charges (8 atoms, 576 k-points): 28 s on 4 vCPUs (AMD EPYC)."]}}